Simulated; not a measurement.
{"formula": "C18H8Mn2O6", "space_group": "P2_1/c", "property": "relaxed structure and formation energy", "method": {"name": "r²SCAN+rVV10", "program": "dft", "known_error": "On molecular and organic crystals with hydrogen in our tests, none with a Hubbard U, it put 14 formation energies 0.1 eV per atom below their measured enthalpies, and made volumes 5% too small, on average. Its competing phases and elements may have used any of our builds. Put on one zero, their energies agreed within 0.13 meV per atom in nine of ten, but about one magnetic run in fifty ended in another state."}, "notes": ["The hull is built from a list of measured and predicted phases of these elements, in the same method. Most of those were relaxed by a learned potential and then loosely by DFT, which in a few left the potential's cell as it was.", "In our tests the cohesive energies of 22 transition metals missed by 0.4 eV per atom on average, and a compound carries its elements' errors in proportion.", "The formation energy leaves out zero-point energy, which matters with so much hydrogen.", "The cohesive energy is relative to free atoms, and not to free molecules.", "An organic compound can lie far above the hull and still keep, since its bonds change only over high barriers.", "The groups are judged by their atoms' distances, and leave out bonds to metals.", "A label such as H1 counts that element's sites, in the structure's order.", "The formation energy is relative to antiferromagnetic δ-Mn (lower in r²SCAN+rVV10 than its usual form), H₂ molecules, graphite and O₂ molecules.", "Our list of phases has no other structure of this formula, so none was compared.", "In a crystal of molecules, the gap in r²SCAN+rVV10 was typically 35 to 45% narrower than by G₀W₀ in our tests."], "structure": {"cell": {"a": 6.301, "b": 10.829, "c": 11.735, "beta": 99.61}, "sites": [["Mn", "4e", 0.237, 0.214, 0.083], ["H", "4e", 0.0984, 0.1731, 0.3595], ["H", "4e", 0.1122, 0.6956, 0.8061], ["H", "4e", 0.206, 0.7346, 0.5302], ["H", "4e", 0.2525, 0.0629, 0.7207], ["C", "4e", 0.0197, 0.6741, 0.873], ["C", "4e", 0.0701, 0.7106, 0.9913], ["C", "4e", 0.09, 0.1624, 0.4501], ["C", "4e", 0.1282, 0.0725, 0.1217], ["C", "4e", 0.1716, 0.1039, 0.6415], ["C", "4e", 0.2421, 0.0947, 0.5318], ["C", "4e", 0.3704, 0.1428, 0.9793], ["C", "4e", 0.423, 0.0295, 0.5091], ["C", "4e", 0.4655, 0.1964, 0.1923], ["O", "4e", 0.0555, 0.5192, 0.6473], ["O", "4e", 0.384, 0.6829, 0.2377], ["O", "4e", 0.4569, 0.0997, 0.9095]], "relaxed_in": "r²SCAN+rVV10", "before_relaxation": {"source": "a measured one from the Crystallography Open Database", "space_group": "P2_1/c", "cell": {"a": 6.41, "b": 10.999, "c": 11.98, "beta": 100.51}, "sites": [["Mn", "4e", 0.2399, 0.2189, 0.0836], ["H", "4e", 0.0917, 0.1666, 0.37], ["H", "4e", 0.0926, 0.6874, 0.8112], ["H", "4e", 0.193, 0.7477, 0.5231], ["H", "4e", 0.255, 0.0627, 0.7135], ["C", "4e", 0.0089, 0.6694, 0.8721], ["C", "4e", 0.0639, 0.7053, 0.9883], ["C", "4e", 0.0918, 0.1583, 0.4532], ["C", "4e", 0.1307, 0.0776, 0.1233], ["C", "4e", 0.1812, 0.1013, 0.6414], ["C", "4e", 0.2458, 0.0934, 0.5332], ["C", "4e", 0.37, 0.1461, 0.9806], ["C", "4e", 0.4254, 0.0286, 0.5096], ["C", "4e", 0.4722, 0.201, 0.1919], ["O", "4e", 0.0602, 0.5118, 0.6485], ["O", "4e", 0.3774, 0.6885, 0.2401], ["O", "4e", 0.454, 0.1027, 0.9135]]}}, "values": {"formation_energy_eV_per_atom": -0.241, "energy_above_hull_meV_per_atom": 379, "cohesive_energy_eV_per_atom": 5.58, "band_gap_eV": 2.96, "gap_is_direct": false, "least_direct_gap_eV": 3.11, "density_g_per_cm3": 1.81, "volume_Å3_per_atom": 11.61, "magnetic_order": "none", "covalent_groups_of_non_metals_per_formula_unit": {"C12H8": 1, "CO": 6}, "dimensions_of_bonding": 0, "is_polar": false, "nearest_neighbours_Å": {"H–C": 1.08, "C–O": 1.15, "C–C": 1.21, "Mn–C": 1.77}, "neighbours": {"Mn": "8 C (3 at 1.77 and 5 at 2.14 to 2.16 Å)", "H1, H2, H3 and H4": "1 C at 1.08 Å", "C1, C2, C3 and C5": "1 H at 1.08 Å, 2 C at 1.41 to 1.44 Å (C–C–C 108°) and 1 Mn at 2.14 to 2.15 Å", "C4, C7 and C9": "1 O at 1.15 to 1.16 Å and 1 Mn at 1.77 Å (O–C–Mn 178 to 179°)", "C6": "3 C (1 at 1.40, 1 at 1.43 and 1 at 1.44 Å) and 1 Mn at 2.16 Å", "C8": "2 C at 1.21 and 1.40 Å (178° apart)", "O1, O2 and O3": "1 C at 1.15 to 1.16 Å"}, "lowest_mixture_of_other_formulas": [{"formula": "C", "share_of_atoms": 0.515}, {"formula": "MnO(OH)", "space_group": "P2_1/c", "share_of_atoms": 0.235, "formation_energy_eV_per_atom": -1.754, "structure_is_from": "the Materials Project"}, {"formula": "H2O", "space_group": "R-3", "share_of_atoms": 0.176, "formation_energy_eV_per_atom": -1.067, "structure_is_from": "the Materials Project"}, {"formula": "CH4", "space_group": "I-43m", "share_of_atoms": 0.073, "formation_energy_eV_per_atom": -0.258, "structure_is_from": "the Materials Project"}], "energy_above_that_mixture_meV_per_atom": 379}, "measured": ["Measured at 100 K: a = 6.410 Å, b = 10.999 Å, c = 11.980 Å and β = 100.51° (Romanov et al., Acta Crystallographica C, 2009; COD 2017413). The relaxed volume is 4.9% smaller. In the measured cell, the relaxed fractional coordinates put every atom but H within 0.09 Å of its measured place, and every H within 0.18 Å. A measured place of H is often rough, above all where it was found with X-rays, which hardly see H and put it too near the atom that it is bonded to."], "notes_on_the_results": {"notes": ["DFT reaches this structure both by itself and after a learned potential has taken the relaxation's first steps. No distortion of lower symmetry was looked for, except any that an order of spins or orbitals brings, so the crystal may be unstable against one.", "The strongest bonds, judged by their lengths, form separate Mn₂H₈C₁₈O₆ groups, and the shortest contact between those is H–O at 2.40 Å. Between atoms other than H it is O–O at 3.01 Å.", "No moments survive from a start with parallel spins.", "The band gap is indirect, from Γ to the zone-boundary point k = (0.5, 0, 0). The least direct gap lies at Γ. Here k is in the reciprocal axes of the conventional cell."]}, "run_times": {"relaxation_and_ground_state": ["The learned potential PET-OMat, first guess at the structure, which DFT may not use (68 atoms): 20 s on 4 vCPUs (Intel Xeon).", "r²SCAN+rVV10 single point, 2 runs (68 atoms, spin-polarised): 24 s (16 k-points) and 33 s (12 k-points) on 16 vCPUs (Intel Xeon).", "r²SCAN+rVV10 relaxation, 5 runs (68 atoms): from 15 s (8 k-points, 6 steps) to 26 s (12 k-points, 12 steps) on 16 vCPUs, summing to 92 s.", "r²SCAN+rVV10 single point with band energies, 2 runs (68 atoms, 16 k-points): 15 s (bands at 20 k-points) and 44 s (bands at 63 k-points) on 16 vCPUs (Intel Xeon).", "Together these used 57 vCPU-minutes."]}}